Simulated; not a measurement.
{"what": "Decomposition of MoO2 in the gas", "formula": "MoO2", "about": "The first step by which one uncharged molecule falls into two, in the gas, which competes with atomic layer deposition. Routes of several steps, chains of radicals, reactions between molecules and those on surfaces weren't searched, and any of them can be far faster. The molecule is a precursor, a co-reactant or a possible by-product of a cycle that deposits a conductor, and may never have been made. Formulas show which atoms are joined, and no multiple bonds.", "method": {"program": "The DFT code, in Gaussian basis sets, with all electrons and scalar relativity (X2C), but for the values that are marked as in plane waves.", "search": "The learned potential OrbMol-v2 searched each species' shapes, conformers and spins. It also ranked the breaking of every bond outside a ring, and the usual eliminations, in which an atom or group moves through a ring of up to six to another that then leaves. It sought the saddles of up to six with low products. DFT followed the loss of each ligand from a metal, and what the potential found likeliest of the rest. Retro-ene steps, those that break two bonds of a ring, and most within one alkyl group weren't searched.", "structures": "The lowest few forms of each low spin, and the saddles, were relaxed in PBE0-D3(BJ), which also gave the harmonic vibrations. That used x2c-TZVPPall on C and H, and the energies' basis on other atoms.", "energies": "Single points on those structures, each with a search for lower electronic states, in x2c-TZVPPall (quadruple zeta from K on) with added diffuse functions, and with no counterpoise correction. Open shells are unrestricted, and so is a singlet where that lowers it. Each species has the spin that is lowest in ωB97M-V, which is the main method, and a saddle has the molecule's. ωB97M(2) is a double hybrid, which can fail badly for a partly filled d shell.", "CCSD(T)": "On restricted Hartree–Fock orbitals, in x2c-TZVPPall, plus MP2's change on going to x2c-QZVPPall with added diffuse functions. Hf to Hg instead have cc-pwCVTZ-PP and cc-pwCVQZ-PP, with core potentials. The valence is correlated, with any shells just under it. It isn't extrapolated to a complete basis.", "plane_waves": "Four functionals that are used on metals' surfaces are shown for comparison, and enter no rate. They are PAW single points on the same structures and spins, with 10 Å or more between periodic images, and cutoffs centred on 510 or 570 eV. RPBE has no dispersion, and optB88-vdW is close kin to rev-vdW-DF2, so their agreement shows little.", "thermal_terms": "An ideal gas of rigid rotors with unscaled harmonic vibrations, in one conformer. The entropy of modes under about 100 cm⁻¹ is damped by Grimme's formula. All the methods share these terms, and the spin–orbit shift.", "charges_and_bond_orders": "Intrinsic charges come from the DFT code's own form of intrinsic atomic orbitals, and bond orders are Wiberg–Mayer indices in similar orbitals.", "rates": "A channel with a saddle has transition-state theory's rate, with no tunnelling. One without is a rough ceiling, as no path was calculated: the equilibrium constant, times the rate at which its products would rejoin at every collision of hard spheres 5 Å across. That ceiling and kT/h cap every channel. A barrier to rejoining, a change of spin or the need to line up can make the real rate lower by powers of ten. Each is then slowed to 100 Pa of N2 by Lindemann and Hinshelwood's formula, with strong collisions and harmonic states. They're forward rates alone, and an error of 10 kJ/mol changes one 8-fold at 300 °C. The shared entropies' error can be tenfold too, and isn't in the spread."}, "check_against_measurements": "On 30 measured transition metals' bond enthalpies (nearly all to F, Cl or methyl, and none of them to Zr or Hf), ωB97M-V is off by a mean of 18 kJ/mol (4.8%), and passes the marks that were set beforehand. Those had too few cases like this molecule's fastest channel to check it. Against 5 measured rates of silanes' and aluminium alkyls' eliminations at high pressure, the rates were off by a mean factor of 18.1 in ωB97M-V, 19.8 in PBE0-D3(BJ) and 86.0 in r²SCAN-D4. As free-energy barriers, in ωB97M-V, 8 differences between them of over 0.2 eV (0.68 on average) were 29% off, and 100% had the right sign. So ωB97M-V missed our pass mark (tenfold, with differences under 50% off and 85% right in sign). No transition metal's rate was checked, nor the slowing at low pressure.", "searched": {"starts_of_the_molecule": 14, "channels_ranked_by_the_learned_potential": 2, "saddles_sought": 0, "saddles_that_it_found": 0}, "doubts": ["Some of these results are doubtful; see the notes after them."], "channels": [{"reaction": "MoO2 → MoO + O", "how": "a ligand leaves the metal", "products_less_the_molecule": {"enthalpy_at_298_K_kJ_per_mol": {"ωB97M-V": 614.0, "PBE0-D3(BJ)": 604.7, "r²SCAN-D4": 642.4, "ωB97M(2)": 643.9, "CCSD(T)": 625.9}, "agreement": "They agree on its sign, and span 39 kJ/mol, or 6% of ωB97M-V's.", "the_same_in_plane_waves": {"rev-vdW-DF2": 703.3, "r²SCAN+rVV10": 646.6, "optB88-vdW": 691.6, "RPBE": 658.4}, "spin–orbit_shift_within_those_kJ_per_mol (self-consistent two-component PBE0's)": -1.8, "PBE0-D3(BJ)_entropy_at_298_K_and_1_bar_J_per_mol_K": 127}, "ceiling_on_the_forward_rate_at_300_°C": {"log10_per_s_in_100_Pa_of_N2": {"ωB97M-V": -45.7, "PBE0-D3(BJ)": -44.8, "r²SCAN-D4": -48.2, "ωB97M(2)": -48.4, "CCSD(T)": -46.8}, "in_ωB97M-V": {"at_high_pressure": {"log10_per_s": -39.2, "Arrhenius_energy_kJ_per_mol": 615, "log10_of_the_prefactor_per_s": 16.8}, "log10_of_the_share_of_10_Pa_of_this_reactant_that_this_step_alone_would_split_at_equilibrium": -22.6}}}], "these_channels_together": {"conditions": "10 Pa of the vapour in 100 Pa of N2. In ωB97M-V at 300 °C the fastest is MoO2 → MoO + O, which has only a ceiling. It's for single molecules, with no oligomer counted.", "fastest_of_them_at_300_°C": "the same in every method", "log10_of_the_ceiling_on_the_forward_rate_per_s": {"100 °C": {"ωB97M-V": -75.3, "PBE0-D3(BJ)": -74.0, "r²SCAN-D4": -79.3, "ωB97M(2)": -79.5, "CCSD(T)": -77.0}, "200 °C": {"ωB97M-V": -57.3, "PBE0-D3(BJ)": -56.3, "r²SCAN-D4": -60.5, "ωB97M(2)": -60.6, "CCSD(T)": -58.7}, "300 °C": {"ωB97M-V": -45.7, "PBE0-D3(BJ)": -44.8, "r²SCAN-D4": -48.2, "ωB97M(2)": -48.4, "CCSD(T)": -46.8}, "400 °C": {"ωB97M-V": -37.5, "PBE0-D3(BJ)": -36.8, "r²SCAN-D4": -39.7, "ωB97M(2)": -39.8, "CCSD(T)": -38.4}}, "spread_across_methods_in_powers_of_ten": {"100 °C": 5.5, "200 °C": 4.3, "300 °C": 3.5, "400 °C": 3.0}, "°C_at_which_the_ceiling_on_the_forward_rate_reaches_0.01_per_s": {"ωB97M-V": "over 800", "PBE0-D3(BJ)": "over 800", "r²SCAN-D4": "over 800", "ωB97M(2)": "over 800", "CCSD(T)": "over 800"}, "°C_at_which_MoO2 → MoO + O_alone_would_split_1%_of_10_Pa_of_its_reactant_at_equilibrium": {"ωB97M-V": "over 800", "PBE0-D3(BJ)": "over 800", "r²SCAN-D4": "over 800", "ωB97M(2)": "over 800", "CCSD(T)": "over 800"}}, "species": [{"species": "MoO2", "spin_in_ωB97M-V": "triplet", "spins_relaxed_in_DFT": ["singlet", "triplet"], "other_low_spins'_electronic_energies_over_it_kJ_per_mol": {"broken-symmetry singlet": {"ωB97M-V": 22.9, "PBE0-D3(BJ)": 24.5, "r²SCAN-D4": 19.2, "ωB97M(2)": 23.1}}, "in_PBE0-D3(BJ)": {"ligands": [{"ligand": "O", "count": 2, "distances_Å": {"Mo–O": [1.682]}, "summed_bond_order": 1.94, "intrinsic_charge_e": -0.58}], "centre's_charge_e": {"intrinsic": 1.17, "Bader": 1.72}, "dipole_moment_D": 4.49, "highest_filled_level_eV": -6.67, "orbital_gap_eV": 3.11, "zero_point_energy_kJ_per_mol": 13.7, "entropy_at_298_K_J_per_mol_K": 276, "atoms_Å": "Mo 0.000 0.000 0.000; O 1.233 0.731 0.881; O -0.529 0.865 -1.343"}}, {"species": "MoO", "spin_in_ωB97M-V": "quintet", "spins_relaxed_in_DFT": ["singlet", "triplet", "quintet"], "other_low_spins'_electronic_energies_over_it_kJ_per_mol": {"broken-symmetry triplet": {"ωB97M-V": 26.1, "PBE0-D3(BJ)": 44.0, "r²SCAN-D4": 43.8, "ωB97M(2)": 20.6}, "broken-symmetry singlet": {"ωB97M-V": 52.5, "PBE0-D3(BJ)": 78.6, "r²SCAN-D4": 69.9, "ωB97M(2)": 52.6}}, "in_PBE0-D3(BJ)": {"ligands": [{"ligand": "O", "count": 1, "distances_Å": {"Mo–O": [1.682]}, "summed_bond_order": 2.11, "intrinsic_charge_e": -0.59}], "centre's_charge_e": {"intrinsic": 0.59, "Bader": 0.84}, "atoms_Å": "Mo 0.000 0.000 0.000; O 1.228 0.760 0.861"}}, {"species": "O", "spin_in_ωB97M-V": "triplet", "other_low_spins'_electronic_energies_over_it_kJ_per_mol": {"broken-symmetry singlet": {"ωB97M-V": 85.8, "PBE0-D3(BJ)": 72.3, "r²SCAN-D4": 61.5, "ωB97M(2)": 87.5}}}], "relaxed_again_in_plane_waves": {"method": "From the same search, relaxed in rev-vdW-DF2 with the spin held, and with vibrations by finite differences. Its entropy is harmonic, at 1 bar, with softer modes raised to 50 cm⁻¹.", "species": [{"species": "MoO2", "in_rev-vdW-DF2": {"spin": "triplet", "entropy_at_298_K_J_per_mol_K": 276, "wavenumbers_cm⁻¹_(imaginary_as_negative)": "311 919 972"}, "other_low_spins'_electronic_energies_over_it_kJ_per_mol": {"singlet": {"rev-vdW-DF2": 22.2, "optB88-vdW": 23.1, "RPBE": 26.2}}, "the_singlet_was_relaxed_as_a_closed_shell_and_its_energy_has_opposed_spins_in": ["rev-vdW-DF2", "r²SCAN+rVV10", "optB88-vdW", "RPBE"]}]}, "notes_on_the_results": {"doubts": ["CCSD(T) is unsure for MoO2, whose T1 diagnostic is 0.040."]}, "run_times": ["search over shapes, conformers and spins, with the learned potential OrbMol-v2, 2 runs (2 to 3 atoms): 11 to 20 s each on 4 vCPUs (Intel Xeon).", "rev-vdW-DF2 relaxations and vibrations in plane waves, in the DFT code (3 atoms): 624 s on 8 vCPUs (AMD EPYC).", "single points in four functionals in plane waves, in the DFT code, 6 runs (1 to 3 atoms): 57 to 302 s each on 8 vCPUs (AMD EPYC, Intel Xeon).", "PBE0-D3(BJ) relaxations and vibrations, in the DFT code, 3 runs (1 to 3 atoms): 7 to 400 s each on 4 vCPUs (AMD EPYC).", "single points in four functionals, with PBE0's charges and bond orders, in the DFT code, 7 runs (1 to 3 atoms): 4 to 131 s each on 4 vCPUs (AMD EPYC).", "survey of the ways to fall apart, with the learned potential OrbMol-v2 (3 atoms): 34 s on 4 vCPUs (Intel Xeon).", "PBE0 single points without and with spin–orbit coupling, in the DFT code, 3 runs (1 to 3 atoms): 5 to 25 s each on 4 vCPUs (AMD EPYC).", "CCSD(T) in a triple-zeta basis, and MP2 in a quadruple-zeta one, in the DFT code, 3 runs (1 to 3 atoms): 3 to 55 s each on 4 vCPUs (AMD EPYC)."]}